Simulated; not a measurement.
{"formula": "Fr2MoI6", "space_group": "Fm-3m", "property": "magnetic ground state among collinear orders", "method": {"name": "r²SCAN+U+rVV10 (U = 2.7 eV on Mo)", "program": "dft", "known_error": "On oxides and halides with a U in our tests, it told rightly whether a magnet has a net moment or is an antiferromagnet in 158 of 184, missed measured ordered moments by 0.3 μB on average, and gave an order to 10 of 11 that really have none."}, "notes": ["The moments are spins alone, and a site's is that within a sphere whose radius is about 0.4 of its atom's shortest bond. That holds only a third to three quarters of a 4d or 5d ion's spin.", "The values with spin–orbit coupling rest on a further run, with no atom moved and the spins started along c. All the others leave it out.", "Nearly all the compounds of Fr from which the hull is built are copies of like elements' compounds, so a missing competing phase is likelier than usual."], "caution": "Some of these results are doubtful; see the notes after them.", "structure": {"cell": {"a": 11.504}, "sites": [["Fr", "8c", 0.25, 0.25, 0.25], ["Mo", "4a", 0, 0, 0], ["I", "24e", 0.2458, 0, 0]], "relaxed_in": "r²SCAN+U+rVV10 (U = 2.7 eV on Mo)", "starting_structure": "a guess, made by putting other elements into another crystal's structure, with its cell estimated from like compounds, by learned potentials and a fit to DFT's volumes"}, "values": {"magnetic_order": "antiferromagnetic", "kind_of_order_is_decided_in_this_method": true, "net_moment_μB_per_formula_unit": 0.0, "site_moments_μB": {"Mo": [2.51, -2.51]}, "with_spin_orbit": {"sizes_of_spin_moments_μB": {"Mo": 2.5}}, "without_it_on_the_same_k_points": {"sizes_of_spin_moments_μB": {"Mo": 2.51}}, "list_of_orders": [{"order": "parallel spins", "energy_meV_per_magnetic_atom": 0}, {"order": "the ground state's order (spins opposed in 2/3 of the Mo–Mo pairs at 8.13 Å)", "energy_meV_per_magnetic_atom": 2.1}, {"order": "spins opposed in half of the Mo–Mo pairs at 8.13 Å", "energy_meV_per_magnetic_atom": 2.6}, {"order": "no moments", "energy_meV_per_magnetic_atom": 2190}]}, "ground_state": {"method": "r²SCAN+U+rVV10", "program": "dft", "energy_above_hull_meV_per_atom": 50}, "notes_on_the_results": {"notes": ["By their coarse meshes of k-points, the list's energies can be several meV off.", "Spins are opposed in 2/3 of the Mo–Mo pairs at 8.13 Å and in none at 11.50 Å. The spins form alternating (100) layers, 5.8 Å apart. With its spins parallel, the net moment is 2.77 μB per formula unit, which counts the spin outside the spheres too.", "This is the lowest state found from eight collinear starts. The list's distances and energies, per Mo, are from rougher runs with fewer k-points, on the structure relaxed from parallel spins. With the full k-points, and relaxed only where that promised a gain, this state lies 5.0 meV per Mo below parallel spins. Relaxing this order promised next to no gain, so its structure is the one to which the parallel start relaxed.", "The electrons with a U may settle in several states, and this is the lowest that a search found in this cell.", "The crystal comes out as a metal with its U, which suits insulators: a U favours moments, and an order of charges or orbitals that would open a gap can be missed.", "Spin–orbit coupling takes the ground state's density of states at the Fermi level from 1.26 to 0.83 per eV per atom. So large a change may come from a sharp peak, and is then unreliable."]}}